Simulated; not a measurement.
{"formula": "CaLaCuAu", "space_group": "F-43m", "property": "optical response and colour of a metal", "method": {"name": "r²SCAN", "program": "dft", "known_error": "In our tests on 21 metals, its reflectance near 633 nm missed the measured one by 4 percentage points in the median, but by 19 to 28 in copper, TiN and AuAl₂, and in an earlier test by 38 in VN."}, "notes": ["The spectrum is that of independent particles, without local fields or spin–orbit coupling. The free electrons' damping isn't calculated, but taken as 0.1 eV. The transitions between bands are smeared by 0.1 eV, and their lifetimes, which would smooth peaks and dips, are left out.", "A reflectance is a flat surface's at normal incidence, and the colour is that of its mirror reflection in daylight. They and ε are means over polarisations. The film is free-standing and has that mean ε, and the sunlight is AM1.5G. The sphere is far smaller than the wavelength, and a value for a range is a mean over photon energy. The dip is the lowest clear local minimum from 390 to 750 nm, and its place is only rough.", "r²SCAN puts the filled d bands of Cu and Au too high, so any transitions from them begin too low, in a true metal by some tenths of an eV. r²SCAN misplaces the f levels of La, so the transitions from or to them are unreliable.", "The lowest plasmon is taken as the first energy at which ε₁ rises through zero with an ε₂ under 2, or under 5 if that zero is sharp. The strongest peak of energy loss can lie far higher. Over 8 eV ε₁ often grazes zero, so the plasmon can be many eV wide, and another zero could have counted. Its energy hasn't been tested against measurement."], "values": {"unscreened_plasma_energy_of_free_electrons_eV": 4.55, "lowest_plasmon_eV": 10.43, "interband_onset_eV": null, "reflectance_percent": {"450 nm": 43, "550 nm": 48, "633 nm": 49, "650 nm": 48}, "permittivity_at_633_nm": {"ε1": -2.0, "ε2": 12}, "dip_in_reflectance": {"wavelength_nm": 650, "reflectance_percent": 48}, "interband_ε2": {"0.5 eV": 61, "0.75 eV": 45, "1 eV": 21, "1.25 eV": 11, "1.5 eV": 10, "2 eV": 12, "3 eV": 6.8, "5 eV": 9.2}, "plasmonic_quality_−ε1/ε2_at_633_nm": 0.18, "colour_CIELAB": {"L*": 75, "a*": 2, "b*": 6, "C*": 7}, "sunlight_absorbed_by_an_opaque_piece_percent": 41, "daylight_through_a_10_nm_film_percent": 42, "absorption_of_a_small_sphere_in_water_um2_per_um3": {"400 to 700 nm": 29, "700 to 1350 nm": 9.0}, "mean_interband_ε2_from_800_to_2500_nm": 28}, "structure": {"cell": {"a": 7.29}, "sites": [["Ca", "4a", 0, 0, 0], ["La", "4b", 0.5, 0.5, 0.5], ["Cu", "4c", 0.25, 0.25, 0.25], ["Au", "4d", 0.75, 0.75, 0.75]], "relaxed_in": "r²SCAN", "starting_structure": "a calculated one from the Alexandria database"}, "ground_state": {"method": "r²SCAN", "program": "dft", "energy_above_hull_meV_per_atom": 60, "magnetic_order": "none"}, "notes_on_the_results": {"notes": ["The mean ε₁ first rises through zero at 3.58 eV, but with an ε₂ of 5.5 that is too damped to count as a plasmon. The lowest zero that is sharp, or has little loss, is the plasmon at 10.43 eV.", "Up to 8 eV, the mean ε₂ of the transitions between bands has a local peak of 9.1 at 5.0 eV. It is already over 1 at 0.3 eV, the lowest energy that is looked at, so no onset is given. A clear window, in which it stays under 1 just above the plasmon, is looked for only where the plasmon lies under 5 eV.", "Between 0.5 and 5 eV, a small sphere of it in water absorbs with its most prominent peak at 3.60 eV, where its cross-section for each volume is 49 μm² per μm³ and ε is 0.06 + 5.5i. The sphere's plasmon needs ε₁ near −3.5 and a small ε₂."]}, "run_times": {"this_property": ["r²SCAN single point with independent-particle optics (4 atoms, 9×9×9 k-mesh, 76 bands, k·p interpolation between the k-points): 35 s on 4 vCPUs (AMD EPYC)."]}}